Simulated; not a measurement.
{"title": "On bare rutile TiO₂(110), TaCl₅ converts the oxide: one Ti atom leaves with Cl ligands, and the rest of the reagent stays", "sort": "conversion", "process": "A model of a step in thermal atomic layer etching. Materials and reagents are varied systematically, so this pair needn't be a known or workable etch.", "surface": "bare rutile TiO₂(110). The reacting atom is one of the top Ti atoms, chosen for its low coordination. It starts with 5 O as neighbours.", "notation": "Each energy is that of its equation's right side less the left, so it's negative where energy is released. What isn't in square brackets is a gas.", "series": [{"series": "On oxides, TaCl₅ converts the oxide: a metal atom leaves with Cl ligands, and the rest of the reagent stays", "what_changes": "the surface", "here": "bare rutile TiO₂(110)"}, {"series": "On the (110) face of a rutile dioxide, TaCl₅ converts the oxide: a metal atom leaves with Cl ligands, and the rest of the reagent stays", "what_changes": "the compound", "here": "TiO₂"}, {"series": "On bare rutile TiO₂(110), a reagent converts the oxide: one Ti atom leaves with Cl ligands, and the rest of the reagent stays", "what_changes": "the reagent", "here": "TaCl₅"}], "method": {"slab": "The slab was cut from the bulk crystal, with 3 trilayers, of which the lowest is held. Its back has split water, which stands in for the crystal below. For this record DFT relaxed all but the 54 held atoms of the slab's 126 (Ti₃₆H₁₂O₇₈), in a periodic cell of 10.97 by 10.97 Å at 72° (1.15 nm²) that is 30 Å high.", "dft": "Plane-wave PAW DFT in our DFT code, with a cutoff of 570 eV (around which the plane waves fade out), the Γ point alone, Gaussian smearing of 0.02 eV and a dipole correction. Each gas is one molecule in a box, at the same cutoff. Structures were converged on r²SCAN+rVV10's own forces, to 0.03 eV/Å unless a doubt says otherwise, by our optimiser, in which a learned potential only chooses the next point. Each energy is then a single point with a search for lower electronic states, magnetic ones included. The values in HSE06-D3(BJ), rev-vdW-DF2, RPBE and ωB97M-V are such single points on r²SCAN+rVV10's structures, and not those methods' own minima or saddles. RPBE has no dispersion term, so can put a state that dispersion binds, as it does a large adsorbed molecule, far too high.", "search": "Each changed surface was searched with the potential PET-MAD-S 1.6, learned from r²SCAN without spin, with D3(BJ) added, in 432 relaxations from random starts, short hot dynamics, ligands placed anew and hops of anions. Only forms in which every ligand is whole and bonded to some metal atom or the new centre, and no other metal atom has moved by over 1.6 Å, were counted. Those counts include a deeper search, from new starts and with more moves of anions, for the surface with 1 Ta in place of its Ti atom, and 1 Cl adsorbed. Molecules' shapes and spins were searched with the learned potential OrbMol-v2. DFT relaxed the lowest one or few of each, and its own lowest is given. A lower form may exist."}, "known_errors": ["This sort of step hasn't been checked against measurements on surfaces.", "A search with twice the effort and another seed led DFT to a form of one of the changed surfaces over 0.1 eV lower in 11 of 46 repeated cases (by up to 1.33 eV). Those repeats were made without any deeper search. On halides, slabs with 1.5 to 2.1 times the atoms changed 12 cases' energies by 0.076 eV on average (2.1% of their mean size), and by at most 0.22. VASP, on the same structures and where it found the same total moments, changed 26 cases' energies by 0.035 eV on average (1.3% of their mean size), and by at most 0.18. A finer k-mesh changed 24 cases' energies by 0.007 eV on average (0.2% of their mean size), and by at most 0.08.", "With two or more ligands on the atom, one search alone can miss a far lower form. ", "Molecules and crystals passed our check of the changes between like cases, against measured or tabulated enthalpies, which include the vibrations that these energies lack. r²SCAN+rVV10's mean errors, with their shares of the enthalpies' mean size, were 0.17 eV (5%) for 19 sublimations of halides, 0.10 eV (9%) for 13 gaseous dimers and adducts, 0.31 eV (33%) for 9 gas reactions that each exchange two to four F for Cl (half of it from InF₃ alone) and 0.33 eV (35%) for 4 reactions that form gaseous acetylacetonates. In the first two groups its values mostly lie above the enthalpies. On r²SCAN+rVV10's structures the four shares were 4, 8, 50 and 52% in HSE06-D3(BJ); 11, 10, 39 and 46% in rev-vdW-DF2; 43, 42, 41 and 53% in RPBE; 4, 5, 35 and 24% in ωB97M-V.", "Energies are electronic ones, extrapolated to no smearing, with no zero-point, thermal or entropy terms and no spin–orbit coupling. They hold for this slab and coverage, and the slab's size wasn't varied for this case.", "These are differences between minima. No barrier was calculated, nor any decomposition of the ligands, and each gas is the one written molecule, though some would condense or form larger ones.", "A conversion counts from the free reagent and the bare surface, so it includes the binding of all that stays. The merely adsorbed reagent may lie far lower, so a negative value doesn't show that the oxide is etched."], "doubts": ["Some of these results are doubtful; see the notes after them."], "values": [{"quantity": "energy of the conversion", "definition": "[the starting surface] + TaCl₅ → [the surface with 1 Ta in place of its Ti atom, and 1 Cl adsorbed] + TiCl₄", "eV": {"r²SCAN+rVV10": -1.06, "HSE06-D3(BJ)": -1.12, "rev-vdW-DF2": -0.92, "RPBE": -0.53, "ωB97M-V": -1.16}, "agreement": "The 4 methods with dispersion agree on the sign, and span 0.24 eV, or 23% of r²SCAN+rVV10's value. RPBE, without dispersion, has the same sign as r²SCAN+rVV10."}], "states": {"about": "All of these are r²SCAN+rVV10's, unless a key names another method. An atom's number is its place in the cell, and a bonded neighbour is any atom within about 1.3 times the sum of the covalent radii. A slab's gap and edges are those of the whole thin slab at its k-points, surface states and underside included, so they aren't the material's own. Where a molecule has no bound empty level, its LUMO is a state of its box. The dipole is the whole cell's, and is positive where its positive end is on top. Numbers differ from state to state. Positions are those of the reacting atom, its ligands and their bonded neighbours, or of the atoms around a vacancy, with the vacuum along +z.", "each": [{"state": "the starting surface", "formula": "Ti₃₆H₁₂O₇₈", "bonded_neighbours_Å": {"Ti98": "O86 1.79, O110 1.94, O109 1.94, O119 1.94, O118 1.94"}, "bonds_that_tie_it_to_the_surface_Å": {"Ti98": [1.79, 1.94, 1.94, 1.94, 1.94]}, "bader_charges_e": {"Ti98": 2.33}, "gap_eV": {"r²SCAN+rVV10": 2.27, "HSE06-D3(BJ)": 3.43}, "band_edges_from_the_vacuum_eV": {"r²SCAN+rVV10": {"highest_filled": -7.53, "lowest_empty": -5.26}, "HSE06-D3(BJ)": {"highest_filled": -8.27, "lowest_empty": -4.84}}, "dipole_e_Å": -0.52, "positions_Å": "O86 2.40 1.74 12.84; Ti98 2.40 1.73 14.64; O109 0.49 1.84 14.97; O110 2.87 3.58 14.97; O118 1.93 -0.13 14.95; O119 4.31 1.62 14.95"}, {"state": "TaCl₅", "formula": "TaCl₅", "bonded_neighbours_Å": {"Ta1": "Cl5 2.27, Cl4 2.27, Cl6 2.27, Cl2 2.32, Cl3 2.32"}, "bader_charges_e": {"Ta1": 2.56, "Cl6": -0.5}}, {"state": "the surface with 1 Ta in place of its Ti atom, and 1 Cl adsorbed", "formula": "TaTi₃₅H₁₂O₇₈Cl", "other_starts_relaxed_by_dft_lie_higher_by_eV": [0.18, 0.43, 0.45], "bonded_neighbours_Å": {"Ta126": "O118 1.97, O117 1.97, O109 1.97, O108 1.97, O86 2.13, Cl127 2.30"}, "bonds_that_tie_it_to_the_surface_Å": {"Ta126": [1.97, 1.97, 1.97, 1.97, 2.13]}, "ligands'_bonds_to_metal_atoms_Å": ["Cl: Cl127–Ta126 2.30"], "bader_charges_e": {"Ta126": 2.98, "Cl127": -0.55}, "gap_eV": {"r²SCAN+rVV10": 2.27, "HSE06-D3(BJ)": 3.43}, "band_edges_from_the_vacuum_eV": {"r²SCAN+rVV10": {"highest_filled": -7.7, "lowest_empty": -5.43}, "HSE06-D3(BJ)": {"highest_filled": -8.45, "lowest_empty": -5.02}}, "dipole_e_Å": -0.63, "positions_Å": "O86 2.40 1.73 12.91; O108 0.44 1.83 14.90; O109 2.90 3.63 14.90; O117 1.90 -0.18 14.89; O118 4.37 1.63 14.89; Ta126 2.41 1.72 15.03; Cl127 2.41 1.71 17.34"}, {"state": "TiCl₄", "formula": "TiCl₄", "bonded_neighbours_Å": {"Ti1": "Cl3 2.17, Cl4 2.17, Cl5 2.17, Cl2 2.17"}, "bader_charges_e": {"Ti1": 2.03, "Cl2": -0.51, "Cl3": -0.51, "Cl4": -0.51, "Cl5": -0.51}, "homo_lumo_gap_eV": {"r²SCAN+rVV10": 4.08, "HSE06-D3(BJ)": 5.12}, "positions_Å": "Ti1 8.07 8.01 7.99; Cl2 9.58 6.68 7.18; Cl3 6.42 6.84 8.79; Cl4 8.94 9.21 9.58; Cl5 7.33 9.32 6.42"}]}, "notes_on_the_results": {"doubts": ["Binding on this face swings with the number of layers. On the bare slab, split water is bound about 0.1 eV (8%) more strongly than the mean for six and seven layers, and NH₃ within 2% of it. The slab's highest filled level lies in its lower half, about 0.3 eV inside the upper half's gap."]}, "run_times": ["r²SCAN+rVV10 relaxation in our DFT code, with the learned potential PET-MAD choosing the steps, 5 runs (126 to 127 atoms): 56 to 191 s each on 16 vCPUs (AMD EPYC, Intel Xeon).", "r²SCAN+rVV10 single point in our DFT code, with a search for lower electronic states, 5 runs (126 to 127 atoms): 87 to 179 s each on 16 vCPUs (AMD EPYC, Intel Xeon).", "search for low forms with the learned potential PET-MAD and D3(BJ), 4 runs (127 to 129 atoms): 1,003 to 6,318 s each on 16 vCPUs (AMD EPYC, Intel Xeon).", "search for low forms with the learned potential PET-MAD and D3(BJ) (126 atoms): 2,694 s on 32 vCPUs (AMD EPYC).", "rev-vdW-DF2 single point in our DFT code, with a search for lower electronic states, 2 runs (126 to 127 atoms): 41 to 54 s each on 16 vCPUs (AMD EPYC).", "RPBE single point in our DFT code, with a search for lower electronic states, 2 runs (126 to 127 atoms): 26 to 106 s each on 16 vCPUs (AMD EPYC, Intel Xeon).", "HSE06-D3(BJ) single point in our DFT code, with a search for lower electronic states (126 atoms): 19 s on one H200.", "ωB97M-V single point in our DFT code, with a search for lower electronic states (126 atoms): 35 s on one H100.", "search for a molecule's low forms with the learned potential OrbMol-v2, 2 runs (5 to 6 atoms): 12 to 16 s each on 8 vCPUs (AMD EPYC, Intel Xeon).", "r²SCAN+rVV10 relaxation of a molecule in our DFT code, with the learned potential OrbMol-v2 choosing the steps, 2 runs (5 to 6 atoms): 15 to 29 s each on 16 vCPUs (AMD EPYC).", "r²SCAN+rVV10 single point of a molecule in our DFT code, with a search for lower electronic states, 2 runs (5 to 6 atoms): 44 to 105 s each on 8 vCPUs (AMD EPYC).", "rev-vdW-DF2 single point of a molecule in our DFT code, with a search for lower electronic states, 2 runs (5 to 6 atoms): 27 to 66 s each on 8 vCPUs (AMD EPYC).", "RPBE single point of a molecule in our DFT code, with a search for lower electronic states, 2 runs (5 to 6 atoms): 11 to 36 s each on 8 vCPUs (AMD EPYC).", "HSE06-D3(BJ) single point of a molecule in our DFT code, with a search for lower electronic states (6 atoms): 8 s on one H200.", "ωB97M-V single point of a molecule in our DFT code, with a search for lower electronic states, 2 runs (5 to 6 atoms): 14 to 16 s each on one H200.", "HSE06-D3(BJ) single point in our DFT code, with a search for lower electronic states (127 atoms): 398 s on 16 vCPUs (AMD EPYC).", "ωB97M-V single point in our DFT code, with a search for lower electronic states (127 atoms): 2,132 s on 16 vCPUs (Intel Xeon).", "HSE06-D3(BJ) single point of a molecule in our DFT code, with a search for lower electronic states (5 atoms): 10 s on one H100."]}